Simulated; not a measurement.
{"formula": "NbO2", "space_group": "I4_1/a", "property": "point defect", "of": {"defect": "F on O's site", "site": ["O", "16f", 0.1027, 0.4012, 0.0078]}, "method": {"name": "HSE06 supercell at one k-point, with the atoms held where r²SCAN left them after a search in PBEsol, and corrected for its size", "program": "VASP 6.6.1, with our DFT code for the band gap and the permittivities, and pydefect 0.10.1 for the correction"}, "notes": ["Charges from +1 to −1 were calculated, in a supercell of 72 atoms whose images lie 9.7 Å apart. There, at one mean-value k-point, away from Γ, VASP relaxed eleven defect structures with PBEsol, and then, with r²SCAN, the best at each charge that the defect held. A relaxation stops, often at its first step in the second functional, once it is predicted to gain under 4 meV more in the first or 8 meV in the second, and that gain is counted. One that runs out of steps may have up to 50 meV left. The size correction (after Kumagai and Oba) uses a static permittivity of 21 to 32 by axis. Of two sites it is on the one that is lowest at a charge of +1, by 0.41 eV in PBEsol. Its other charges were started only there, and on another site its levels may differ.", "Only the nearest neighbours are listed, so longer bonds may be left out.", "A shallow level's depth isn't the hybrid's own, since the model takes its mass and permittivity from the study in r²SCAN.", "The remaining notes are on the crystal's structure and ground state.", "A crystal with this formula and space group has been made, but this one began from another, predicted structure, and needn't have the same arrangement of atoms."], "caution": "Some of these results are doubtful; see the notes after them.", "structure": {"origin_choice": 2, "cell": {"a": 9.688, "c": 5.991}, "sites": [["Nb", "16f", 0.0115, 0.0078, 0.2767], ["O", "16f", 0.1027, 0.4012, 0.0078], ["O", "16f", 0.1094, 0.3851, 0.4868]], "relaxed_in": "r²SCAN", "starting_structure": "a calculated one from the Open Quantum Materials Database"}, "values": {"host_band_gap_eV": 1.28, "stable_charges": [1, 0], "further_charges_may_be_stable": true, "transition_levels": [{"charges": "+1/0", "above_valence_band_eV": 1.27, "below_conduction_band_eV": 0.01, "kind": "shallow donor"}]}, "ground_state": {"method": "r²SCAN", "program": "our DFT code", "energy_above_hull_meV_per_atom": 0, "magnetic_order": "none"}, "notes_on_the_results": {"notes": ["VASP then ran HSE06 on two of the defect's structures and on the perfect cell, with the atoms held. Those are the states that were stable in r²SCAN or might become so, and the hybrid hasn't tested any other charge. The valence-band top is the perfect cell's highest level, moved by r²SCAN's step from its k-point to the true top, and the gap of 1.3 eV is HSE06's by our DFT code.", "As the Fermi level rises through the gap, the defect's charge goes from +1 to 0. (+1/0) is shallow: no deeper state of its electron was found, and a hydrogen-like model with a calculated band mass of 0.72 free-electron masses binds it by roughly 0.013 eV. No negative state was found to be stable in the gap.", "Counting from the valence-band top, the study from r²SCAN's energies, in the same gap, has (+1/0) shallow, about 0.013 eV from the conduction-band bottom by a hydrogen-like model.", "At a charge of +1, it has 3 Nb at 2.10 to 2.25 Å, where O had 3 Nb at 1.92 to 2.18 Å.", "In HSE06 some of the charge is in a band at a charge of 0, so that state is left out.", "At a charge of −1 the extra electrons spread widely from each of the search's usual starting structures that settled in PBEsol, whose conduction band lies too low. So four distorted starting structures were relaxed again at a k-point where that band lies 0.32 eV higher. None gave a settled structure with those electrons localised in the gap. A DX centre isn't ruled out.", "These further numbers aren't settled. A state at a charge of 0 isn't counted, since some of the charge is in a band. If it is counted, then by HSE06's own states, at +1 and 0, (+1/0) lies 0.02 eV below the conduction-band bottom. The energy of so spread an electron depends on the cell. At its one k-point, the perfect crystal's lowest empty level lies 0.23 eV above the conduction-band bottom, and the electron gains up to 0.16 eV by exchange with itself.", "The remaining notes are on the crystal's structure and ground state.", "At its size, the gap in r²SCAN is typically 20 to 40% too narrow, by our tests, and can be under half the real one."], "on_the_method": {"known_error": "Twenty donors' levels were 0.13 eV from measured ones on average, but the eight deeper than 0.1 eV were 0.3 off and the worst 1.2."}}, "run_times": {"this_property": ["Our DFT code, r²SCAN single point (24 atoms, 32 k-points): 9 s on 4 vCPUs (AMD EPYC).", "Our DFT code, HSE06 single point with band energies (24 atoms, 81 k-points, bands at 2 k-points): 2.3 min on 16 vCPUs (AMD EPYC).", "Our DFT code, r²SCAN single point with band energies (24 atoms, 81 k-points, bands at 4 k-points): 13 s on 4 vCPUs (AMD EPYC).", "Our DFT code, r²SCAN DFPT Γ-point phonons, permittivity and Born charges with their ground state (24 atoms, 160 k-points, further k-points of its own for the field's response): 1.9 min on 16 vCPUs (AMD EPYC).", "pydefect, finite-size charge corrections, 11 runs: 2 to 3 s each on 4 vCPUs, summing to 28 s.", "Its runs, timed or not, include those on the perfect crystal, and the semilocal search for the defect's structures."]}}